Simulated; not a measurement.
{"formula": "Sr2SiO4", "space_group": "Pnma", "property": "point defect", "of": {"defect": "O vacancy", "site": ["O", "8d", 0.1986, 0.0121, 0.6553]}, "method": {"name": "r²SCAN supercell at one k-point, searched from several starting structures in PBEsol, corrected for its size, and set against HSE06's band edges", "program": "VASP 6.6.1, with our DFT code for the band edges and the permittivity, and pydefect 0.10.1 for the correction", "known_error": "Seven anion vacancies' levels were 0.6 eV from measured ones on average; formation energies were 0.5 eV off for Schottky and Frenkel pairs, nearly all in halides, and a like calculation of neutral oxygen vacancies was 0.8 eV off."}, "notes": ["Only the nearest neighbours are listed, so longer bonds may be left out.", "The remaining notes are on the crystal's structure and ground state.", "A real form can lie above another if it is made at high pressure or temperature. DFT can also misrank two forms, as r²SCAN puts rutile above anatase, and hcp Co above bcc.", "The gap in r²SCAN is typically 20 to 30% too narrow, by our tests."], "caution": "Some of these results are doubtful; see the notes after them.", "structure": {"cell": {"a": 7.075, "b": 5.603, "c": 9.818}, "sites": [["Sr", "4c", 0.0036, 0.25, 0.1964], ["Sr", "4c", 0.3449, 0.25, 0.925], ["Si", "4c", 0.2788, 0.25, 0.5796], ["O", "4c", 0.0072, 0.25, 0.9262], ["O", "4c", 0.1838, 0.25, 0.4263], ["O", "8d", 0.1986, 0.0121, 0.6553]], "relaxed_in": "r²SCAN", "starting_structure": "a calculated one from the Materials Project"}, "values": {"stable_charges": null, "transition_levels": null, "formation_energy_with_fermi_level_at_valence_band_top_eV": null, "formation_energy_with_fermi_level_in_mid_gap_eV": null}, "ground_state": {"method": "r²SCAN", "program": "our DFT code", "energy_above_hull_meV_per_atom": 6, "magnetic_order": "none"}, "notes_on_the_results": {"notes": ["Charges from +2 to 0 were calculated, in a supercell of 112 atoms whose images lie 12.1 Å apart. There, at one mean-value k-point, away from Γ, VASP relaxed eight defect structures with PBEsol, and then, with r²SCAN, the best at each charge that the defect held. A relaxation stops, often at its first step in the second functional, once it is predicted to gain under 4 meV more in the first or 8 meV in the second, and that gain is counted. One that runs out of steps may have up to 50 meV left. The size correction (after Kumagai and Oba) uses a static permittivity of 10 to 24 by axis. Of three sites it is on the one that is lowest at a charge of +2, by 1.18 and 1.32 eV in PBEsol. Its other charges were started only there, and on another site its levels may differ.", "The band edges are HSE06's, by our DFT code, 6.2 eV apart. Aligned by the mean electrostatic potential, HSE06's valence-band top lies 0.79 eV below r²SCAN's, and its conduction-band bottom 0.12 eV above r²SCAN's, whose gap is 5.33 eV with the supercell's settings. Unless it is said below, a deep level stays put while those edges move, so its depth changes by that edge's shift.", "The defect's levels aren't settled, since the perfect crystal itself gains by the distortion that the defect sets off.", "What follows is what came out all the same, and none of it is settled. Started from the distortion around one of the defect's states, the perfect supercell falls by 0.49 eV in PBEsol, and each state's energy may hold a gain of that kind. As the Fermi level rises through the gap, the defect's charge goes from +2 to 0. (+2/0) lies 3.41 eV above the valence-band top and 2.82 eV below the conduction-band bottom. It takes more than one electron at once (negative U), and there the charge +1 lies 0.20 eV higher.", "At a charge of +2, one O atom nearby moves 1.0 Å towards the site, and then has 2 Si at 1.74 to 1.77 Å and 1 Sr at 2.58 Å, while 2 other O atoms move 0.5 to 0.9 Å. At a charge of 0, its nearest Si (at first 1.63 Å away) moves about 0.3 Å inwards.", "Formation energy, not settled: 0.01 eV with the Fermi level in mid-gap (−6.23 eV at the valence-band top and 0.60 eV at the conduction-band bottom), under the conditions of growth that favour the defect most, with a chemical potential, counted from the element at 0 K, of −5.33 eV for O, in equilibrium with solid SrO from the Materials Project and solid SrSi from the Materials Project. Under the conditions that favour it least, it costs 4.23 eV more. Where the energy is below zero, the defect would form until it had moved the Fermi level.", "At a charge of 0 the defect can capture a hole from the valence-band top, which frees 3.21 eV. Its luminescence isn't settled, since its levels aren't, so these numbers are only for information. The atoms then move, by 3.0 amu^½ Å in mass-weighted distance, and give 1.39 eV to phonons, so the emission peaks at 1.82 eV. Of that relaxation, 0.44 eV is the correction for the cell's size, mostly for the ions' polarisation beyond it. The motion and its forces are only those within the cell. By the forces that set off that motion, the phonons' mean energy is 65 meV, and so the Huang–Rhys factor is 21. That makes the band 0.71 eV wide at half its height in the cold, and 0.77 eV at 300 K. The two states' parabolas cross 0.60 eV up, which is the classical barrier to capture without light. Any error in HSE06's gap passes into these energies. This capture is at the level (+1/0), 3.21 eV above the valence-band top and 3.03 eV below the conduction-band bottom. That isn't among the levels above, since the state at a charge of +1 misses being stable by 0.20 eV where it comes nearest. In that state, with one unpaired electron and 82% of the atoms' spin on one Si and three O, its nearest Si (at first 1.63 Å away) moves about 0.1 Å inwards.", "No run was made at a negative charge, since the search stops where PBEsol shows no level of the defect's own for more electrons, so such a state isn't ruled out.", "The remaining notes are on the crystal's structure and ground state.", "The crystal lies 6 meV per atom above another structure of this formula, one from the Materials Project in space group P2_1/c."]}, "run_times": {"this_property": ["Our DFT code, r²SCAN single point (28 atoms, 24 k-points): 13 s on 4 vCPUs (AMD EPYC).", "Our DFT code, HSE06 single point with band energies (28 atoms, 18 k-points, bands at 1 k-point): 54 s on 16 vCPUs (AMD EPYC).", "Our DFT code, r²SCAN single point with band energies (28 atoms, 60 k-points, bands at 4 k-points): 21 s on 4 vCPUs (AMD EPYC).", "Our DFT code, r²SCAN DFPT Γ-point phonons, permittivity and Born charges with their ground state (28 atoms, 24 k-points, further k-points of its own for the field's response): 59 s on 16 vCPUs (AMD EPYC).", "pydefect, finite-size charge corrections, 10 runs: 2 to 3 s each on 4 vCPUs, summing to 24 s.", "Its runs, timed or not, include those on the perfect crystal, and any on an element, but not those behind its hull of competing phases."]}}